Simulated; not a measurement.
{"formula": "C2H12N6O6S2Zn", "space_group": "Fdd2", "property": "band gap", "method": {"name": "HSE06, without phonons or spin–orbit coupling, but for the values that name the coupling", "program": "dft"}, "notes": ["Coordinates of k are in the reciprocal axes of the conventional cell."], "values": {"band_gap_eV": 6.32, "gap_type": "direct", "valence_top_at": "Γ", "conduction_bottom_at": "Γ", "least_direct_gap_eV": 6.32, "band_gap_with_spin_orbit_eV": 6.32}, "structure": {"cell": {"a": 11.853, "b": 14.313, "c": 14.194}, "sites": [["Zn", "8a", 0, 0, 0.0019], ["C", "16b", 0.118, 0.1147, 0.5629], ["O", "16b", 0.0379, 0.0932, 0.0964], ["O", "16b", 0.0998, 0.2247, 0.0009], ["O", "16b", 0.1195, 0.2272, 0.1717], ["N", "16b", 0.0405, 0.1144, 0.6307], ["N", "16b", 0.0554, 0.2966, 0.8103], ["N", "16b", 0.1195, 0.1822, 0.4987], ["H", "16b", 0.0156, 0.3325, 0.1366], ["H", "16b", -0.0013, 0.2928, 0.7569], ["H", "16b", 0.0511, 0.0695, 0.6851], ["H", "16b", 0.0608, 0.2444, 0.858], ["H", "16b", 0.0531, 0.227, 0.4962], ["H", "16b", 0.076, 0.4277, 0.6938], ["S", "16b", 0.115, 0.4142, 0.332]], "relaxed_in": "r²SCAN+rVV10", "starting_structure": "a measured one from the Crystallography Open Database"}, "ground_state": {"method": "r²SCAN+rVV10", "program": "dft", "energy_above_hull_meV_per_atom": 83, "band_gap_eV": 5.17, "magnetic_order": "none"}, "notes_on_the_results": {"notes": ["The valence bands are as high at a point near k = (0, 0.4, 0), to within 0.01 eV.", "Spin–orbit coupling doesn't change the gap in r²SCAN on this structure, and so is taken not to change HSE06's."], "on_the_method": {"known_error": "In our tests on 19 crystals other than halides to which it gave over 6 eV, HSE06 missed the measured gap, mostly an edge of absorption, by 0.65 eV on average, and was usually too narrow."}}, "run_times": {"this_property": ["HSE06 single point with band energies (58 atoms, 2×2×2 k-mesh, bands at 1 k-point): 42 s on 16 vCPUs (AMD EPYC).", "r²SCAN single point (58 atoms, 16 k-points): 27 s on 4 vCPUs (AMD EPYC).", "r²SCAN single point (58 atoms, 4×4×4 k-mesh): 23 s on 16 vCPUs (AMD EPYC).", "r²SCAN single point with band energies, 2 runs (58 atoms, 16 k-points): 20 s (bands at 12 k-points) and 42 s (bands at 49 k-points) on 16 vCPUs (AMD EPYC).", "r²SCAN+SOC single point with band energies (58 atoms, 16 k-points, with a search for the band edges over many further k-points): 3.2 min on 16 vCPUs (AMD EPYC).", "Together these used 87 vCPU-minutes.", "Of these, the runs added for a study of the band edges with spin–orbit coupling (methods run: r²SCAN, r²SCAN+SOC) used 76 vCPU-minutes.", "A calculation may also rest on runs that weren't added for it."]}}